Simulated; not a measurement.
{"formula": "NaPb2AlF8", "space_group": "P-1", "property": "refractive index and optical absorption", "method": {"name": "r²SCAN with spin–orbit coupling, by independent particles, with the shift that would give HSE06's gap without the coupling, and without excitons, local fields or phonons", "program": "dft", "known_error": "In our tests it missed 15 measured gaps of compounds of Tl, Pb or Bi by 0.4 eV on average, mostly too low, and eight refractive indices were 4% too high."}, "notes": ["Each transition is smeared by 0.1 eV, which limits how well an onset is placed.", "In our tests on five halides of Tl or Pb, HSE06's gap with the coupling was 0.4 to 1.0 eV narrower than the measured one.", "The remaining notes are on the crystal's structure and ground state.", "Without spin–orbit coupling, the gap in r²SCAN of a halide of Tl or Pb is typically about 10% too narrow.", "With spin–orbit coupling a gap in r²SCAN is usually too narrow, so it needn't be nearer the real one than the gap without."], "caution": "The crystal's structure or ground state is in some doubt; see the notes after the results.", "structure": {"cell": {"a": 5.044, "b": 5.365, "c": 7.037, "alpha": 83.96, "beta": 101.75, "gamma": 95.14}, "sites": [["Na", "1a", 0, 0, 0], ["Pb", "2i", 0.3936, 0.5166, 0.7235], ["Al", "1b", 0, 0, 0.5], ["F", "2i", 0.1004, 0.7389, 0.3929], ["F", "2i", 0.1986, 0.8962, 0.7418], ["F", "2i", 0.2869, 0.1921, 0.4423], ["F", "2i", 0.2706, 0.3438, 0.0174]], "relaxed_in": "r²SCAN", "starting_structure": "a calculated one from the Alexandria database"}, "values": {"refractive_index_at_long_wavelengths": 1.61, "electronic_permittivity": 2.6, "refractive_index_at_589_nm": 1.64, "refractive_index_at_589_nm_by_polarisation": {"at 23° from a": 1.61, "at 28° from b": 1.63, "nearly perpendicular to the ab plane": 1.67}, "birefringence_at_long_wavelengths": 0.049, "birefringence_at_589_nm": 0.053, "abbe_number": 37, "onset_of_direct_absorption_at_1_per_μm_eV": 5.8, "onset_above_band_gap_eV": 0.11, "onset_of_direct_absorption_at_10_per_μm_eV": 5.95, "direct_absorption_at_589_nm_per_μm": 0, "efficiency_of_an_ideal_solar_cell_0.5_μm_thick_by_direct_absorption_percent": 0.0}, "ground_state": {"method": "r²SCAN", "program": "dft", "energy_above_hull_meV_per_atom": 64, "magnetic_order": "none"}, "notes_on_the_results": {"notes": ["Every transition is moved up by 0.83 eV, which without the coupling would make the least direct gap 6.18 eV, as in HSE06. The coupling narrows r²SCAN's least direct gap by 0.38 eV, to 4.97 eV, which the shift makes 5.80 eV. It narrows r²SCAN's band gap by 0.36 eV, and the same change turns the 6.05 eV in HSE06 into 5.69 eV.", "The polarisations' onsets lie close together: their spread, from where one reaches 1 per μm to where all do, is 0.04 eV.", "Up to 13 eV, the mean ε₂, smoothed by 0.1 eV, has peaks of 3.5 at 6.3 eV, 4.1 at 8.1 eV and 2.7 at 9.1 eV.", "Without the coupling, by the same functional and shift, absorption would reach 1 per μm at 6.19 eV, which is 0.14 eV above its band gap of 6.05 eV; the spread between polarisations would be 0.14 eV; the index at 589 nm would be 1.62; the Abbe number would be 42.7; a film's efficiency would be 0.0%.", "The remaining notes are on the crystal's structure and ground state.", "The crystal's relaxation moved far from the starting structure.", "Started from a learned potential's guess instead, DFT relaxes the crystal into another form, with space group P-1 and 16.28 Å³ per atom, which is 21 meV per atom lower, and which the energy above the hull doesn't count."]}, "run_times": {"this_property": ["r²SCAN single point (12 atoms, 60 k-points): 16 s on 4 vCPUs (Intel Xeon).", "HSE06 single point with band energies (12 atoms, 32 k-points, bands at 6 k-points): 13 s on 16 vCPUs (Intel Xeon).", "r²SCAN+SOC single point with band energies (12 atoms, 60 k-points, with a search for the band edges over many further k-points): 25 s on 16 vCPUs (Intel Xeon).", "r²SCAN+SOC single point with independent-particle optics (12 atoms, 144 k-points, 1,152-point k-mesh for the optics, 174 bands): 7.3 min on 16 vCPUs (Intel Xeon).", "r²SCAN single point with independent-particle optics (12 atoms, 144 k-points, 1,152-point k-mesh for the optics, 87 bands): 56 s on 16 vCPUs (Intel Xeon).", "r²SCAN single point with independent-particle optics (12 atoms, 96 k-points, 24-point k-mesh for the optics, 87 bands, k·p interpolation between the k-points): 1.7 min on 4 vCPUs (Intel Xeon).", "Together these used 2.5 vCPU-hours."]}}